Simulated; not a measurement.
{"formula": "PbSc2NpO8", "space_group": "Cmmm", "property": "Bader charges", "method": {"name": "r²SCAN, with Bader's analysis of the density", "program": "our DFT code", "known_error": "In our tests on over 100 crystals, our DFT code's and VASP's mean charges of an element differed by 0.01 e in the median, and by about 0.3 e at most, in perchlorates, where our DFT code's match a calculation with all the electrons."}, "notes": ["Sites are numbered by element in the order of the structure's list, and are given only where an element's atoms differ by 0.05 e or more.", "A Bader charge is not an oxidation state: in a salt it's usually smaller, and in an alloy it also counts how the atoms share the space.", "Our own script averages the atoms' charges, and gives any maximum of the density on a bond between two like atoms of a non-metal or metalloid to those atoms.", "The values leave out spin–orbit coupling.", "The remaining notes are on the crystal's structure and ground state.", "A partly filled 5f shell has several states in r²SCAN, and a calculation can end in one that is up to 0.1 eV per atom above the lowest, with another gap and another ranking of the magnetic orders.", "The ground state's moments on neptunium are the spins alone, without the orbital moments that spin–orbit coupling brings. The real moments on neptunium, and their order, may be quite different, or they may vanish.", "r²SCAN puts the filled 5f levels of neptunium too high and the empty ones too low, so the real gap may be much wider than r²SCAN's, as it was by 1.5 to 2 eV in our tests of three dioxides.", "r²SCAN can choose the wrong magnetic order, or give one to a crystal that really has none."], "values": {"mean_charges_e": {"Pb": 2.19, "Sc": 2.15, "Np": 2.85, "O": -1.17}, "charges_of_unlike_sites_e": {"O1": -1.21, "O2": -1.17, "O3": -1.15}, "mean_basin_volumes_Å3": {"Pb": 13.9, "Sc": 8.6, "Np": 13.9, "O": 14.0}}, "structure": {"cell": {"a": 6.728, "b": 6.979, "c": 6.669}, "sites": [["Pb", "2a", 0, 0, 0], ["Sc", "4l", 0, 0.5, 0.2457], ["Np", "2d", 0, 0, 0.5], ["O", "4g", 0.3078, 0, 0], ["O", "4h", 0.3004, 0, 0.5], ["O", "8n", 0, 0.1986, 0.2644]], "relaxed_in": "r²SCAN", "starting_structure": "a calculated one from the Alexandria database"}, "ground_state": {"method": "r²SCAN", "program": "our DFT code", "energy_above_hull_meV_per_atom": 41, "magnetic_order": "antiferromagnetic"}, "run_times": {"this_property": ["Our DFT code, r²SCAN single point with Bader charges (24 atoms, 128 k-points, spin-polarised): 41 s on 16 vCPUs (Intel Xeon)."]}}